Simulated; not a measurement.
{"formula": "InTaS2", "space_group": "P-6m2", "property": "surface energy and work function", "of": {"face": "(0 0 0 1)", "termination": "half a plane of In, with S at 2.85 Å beneath it as cut"}, "method": {"name": "r²SCAN on a slab", "program": "dft", "known_error": "In our r²SCAN tests, work functions were 0.2 eV too low on average and up to 0.7 (37 faces of 16 crystals), and five elements' mean surface energies within 21% of measurement; compounds' are untested."}, "notes": ["The surface stress is rough: in our test on one face of a metal, it went from 0.8 to 1.9 N/m with the mesh and the thickness.", "The cut leaves half of one plane on each side, and a face that ends in a whole plane can have very different values.", "The cut breaks 21.1 In–In (3.31 Å) and 10.5 In–S (2.85 Å) bonds per nm², for the two new faces together.", "The slab is bare and stoichiometric. A learned potential (PET-OMat) chose its cut and starting positions, from which r²SCAN relaxed it. A reconstruction may have been missed, and no other thickness was tried.", "The values leave out spin–orbit coupling."], "caution": "Some of these results are doubtful; see the notes after them.", "values": {"surface_energy_J_per_m2": 0.29, "work_function_eV": 3.64, "tensile_surface_stress_averaged_over_directions_N_per_m": -1.0, "outer_atoms_move_out_from_slab_middle_A": {"In": -0.77}}, "structure": {"cell": {"a": 3.31, "c": 8.816}, "sites": [["In", "1a", 0, 0, 0], ["Ta", "1d", "1/3", "2/3", 0.5], ["S", "2g", 0, 0, 0.3235]], "relaxed_in": "r²SCAN", "starting_structure": "a calculated one from the Materials Project", "slab": {"atoms": 16, "thickness_A": 17.6, "surface_cell": {"a": 3.31, "b": 5.73, "gamma": 90.0}}}, "ground_state": {"method": "r²SCAN", "program": "dft", "energy_above_hull_meV_per_atom": 0, "magnetic_order": "none"}, "notes_on_the_results": {"notes": ["Relaxing forms new In–S bonds of 2.73 Å in place of severed ones.", "It moves In atoms by up to 2.1 Å, so the values are of a face that has rearranged, and may no longer end as it was cut.", "The atoms of so soft a crystal can stay where the learned potential left them, with forces under the limit, so the outer atoms' moves are unsure."]}, "run_times": {"this_property": ["The learned potential PET-OMat, first guess at the structure, which DFT may not use (4 atoms): 10 s on 4 vCPUs (AMD EPYC).", "The learned potential PET-OMat, screening and relaxations of candidate slabs, 3 runs (at most 112 atoms): from 60 s (1 face) to 2.5 min (13 faces) on 16 vCPUs (AMD EPYC), summing to 4.8 min.", "r²SCAN relaxation in a fixed cell, 3 runs (cell with vacuum): from 40 s (16 atoms, 77 k-points, 5 steps) to 2.7 min (56 atoms, 24 k-points, 6 steps) on 16 vCPUs (AMD EPYC), summing to 4.8 min.", "r²SCAN single point, 6 runs: from 19 s (8 atoms, 1,360 k-points) to 2.6 min (56 atoms, 54 k-points, cell with vacuum) on 16 vCPUs (AMD EPYC), summing to 5.8 min.", "Together these used 4.1 vCPU-hours.", "These runs were for 3 cuts of its faces together."]}}